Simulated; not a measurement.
{"material": "amorphous TeO₂", "defect": "Si in place of Te", "method": "These results are calculated by density functional theory, in the hybrid HSE06 unless a key names another functional. The film is modelled by 6 periodic cells, with no surface, which were chosen from 8 for a low energy and a wide gap. First the learned potential PET-MAD-S 1.6 quenched them from the melt at about 50 K/ps, with springs to keep hot anions from pairing. r²SCAN then aged each by keeping whichever of over 100 local disturbances lowered it, and r²SCAN+rVV10 relaxed it to zero stress. Plain r²SCAN then relaxed its atoms once more. Each site is a random Te atom of a cell. The film only relaxes about the defect, and isn't melted or annealed with it, so an impurity that was there during growth may be bonded otherwise. Our plane-wave PAW DFT code relaxed each charge at fixed volume and spin, first in r²SCAN (500 eV) from distorted starts and from the neighbouring charges' structures, and then in HSE06 (450 eV) from the best of those, at Γ. Spin–orbit coupling and zero-point motion are left out. Charged cells have Kumagai and Oba's correction, and vertical levels that of Gake et al., both in our own code, with the film's dielectric constants from perturbation theory in r²SCAN, at Γ in one to three of its cells.", "known_error": "In our tests, mostly on vacancies, H and main-group guests in oxides and nitrides, a site's thermodynamic level in HSE06 moved by 0.05 eV in VASP at the same structures (root mean square), by 0.2 in a cell four times as large, and by 0.2 with 60% more starts, which moved a mean of six sites by 0.1. Most hardly moved, and a few by 1 eV or more. Those starts moved HSE06's vertical levels by 0.4 eV, and formation energies in both HSE06 and r²SCAN by 0.2, apart from two sites in Si₃N₄. Where we compared them, HSE06's gaps of such cells lay from about 1.5 eV under measured ones (SiO₂ and AlN) to about 1 over (Nb₂O₅), so whether a level near an edge is in a real film's gap isn't settled.", "check_against_measurements": "In HSE06, eleven vertical levels in amorphous oxides were 0.9 eV from measured absorption, photoemission and detrapping energies (root mean square), which misses our bar of 0.6, though an absorption also has the attraction that these leave out. The error in a change was 1.2 eV, against 2.1 for predicting none. HSE06's thermodynamic levels in two silicate glasses failed against redox potentials in melts: under 80% of pairs were in order, and changes were worse than predicting none. A melt compensates each charge and these cells don't, and the errors follow the defect's charge, by about 1 eV for each unit.", "definitions": "A level is the Fermi level at which two relaxed charges are equal in energy, whatever barrier lies between them. A vertical level keeps the atoms of its first charge, and has no attraction between electron and hole. Each method's edges are its own highest filled and lowest empty levels of the same cell with nothing added. They can be tail states, and they and the film's own traps can lie on the miscoordinated atoms that a fast quench leaves. U is the level at which a charge gains an electron less that at which it loses one. It is given only at sites where every carrier is on or beside the defect, and the spin on the Si changes in both steps with no bond between anions made or broken, so its mean needn't be the difference of the mean levels. A carrier counts as spread if under about half of it lies in a sphere of 15 atoms' volume. So small a cell can't hold a shallow, hydrogen-like state. A state with no unpaired electron is spin-restricted. Each method has its own state of each charge, which is the lowest that it found, except that one with a spread carrier has to be 0.7 eV lower to count, and one with a carrier trapped elsewhere 0.5 eV. Charges that weren't tried can be lower, as the film itself can trap further carriers. A bond is any contact within 0.45 Å of the covalent radii's sum that no third atom bridges at over 80°. Formation energies have the Fermi level at the method's own valence edge, and exchange atoms with Si and trigonal Te. They leave out what the glass itself gained, where undoing the defect shows a gain. If the Si held all the change, its formal valence would be the charge plus 4. An atom's spin or share is that in its Voronoi cell.", "charges_tried": ["+1", "0", "−1", "−2"], "site": "1 of 6", "place_angstrom": [9.76, 4.54, 4.77], "bonds_of_the_Te_that_was_there_in_r2scan": "O at 1.93, O at 1.97, O at 2.00, O at 2.31 Å", "the_host_cells_atoms_by_number_of_bonds_in_r2scan": {"O": {"1": 5, "2": 60, "3": 3}, "Te": {"3": 7, "4": 22, "5": 5}}, "structure_before_relaxing_made_from_the_r2scan_host": {"lattice_angstrom": [[11.894, 0.206, -0.217], [0.2, 11.79, -0.19], [-0.205, -0.193, 11.288]], "positions_angstrom": {"O1": [2.21, 4.46, 8.85], "O2": [6.53, 3.97, 1.9], "O3": [2.12, 2.69, 11.15], "O4": [11.1, 4.99, 8.81], "O5": [1.44, 1.17, 5.72], "O6": [6.13, 6.05, 4.78], "O7": [7.76, 10.68, 8.8], "O8": [3.47, 2.15, 4.01], "O9": [0.58, 11.64, 7.72], "O10": [4.04, 11.65, 2.13], "O11": [8.65, 6.11, 3.17], "O12": [6.96, 3.27, 10.67], "O13": [4.02, 6.39, 2.99], "O14": [11.91, 0.46, 3.12], "O15": [9.44, 11.64, 6.74], "O16": [11.29, 5.14, 3.7], "O17": [0.77, 2.65, 7.85], "O18": [10.37, 1.85, 8.34], "O19": [0.16, 1.11, 0.31], "O20": [1.53, 3.84, 5.08], "O21": [10.09, 8.66, 6.51], "O22": [5.46, 8.02, -0.39], "O23": [8.98, 9.39, 4.26], "O24": [7.73, 1.47, 8.66], "O25": [0.63, 7.56, 5.93], "O26": [10.71, 2.7, 3.74], "O27": [9.39, 2.39, 10.83], "O28": [6.33, 3.64, 8.11], "O29": [0.35, 8.3, 0.06], "O30": [11.64, 10.17, 4.73], "O31": [12.02, 7.44, 8.4], "O32": [8.0, 5.2, 6.69], "O33": [4.45, 2.4, 1.49], "O34": [3.13, 10.97, 8.52], "O35": [6.31, 9.31, 4.56], "O36": [0.74, 5.66, 11.02], "O37": [1.7, 5.24, 2.71], "O38": [11.4, 3.94, 1.26], "O39": [2.45, 9.65, 5.96], "O40": [6.12, 10.71, 0.48], "O41": [1.03, 10.29, 10.0], "O42": [5.08, 10.09, 6.92], "O43": [4.25, 8.02, 4.93], "O44": [8.81, 5.07, 0.49], "O45": [7.54, 7.85, 6.52], "O46": [4.6, 9.09, 2.47], "O47": [10.01, 6.34, 5.62], "O48": [10.79, 3.91, 6.27], "O49": [5.95, 3.59, 5.44], "O50": [4.11, 0.69, 6.38], "O51": [7.52, 6.53, 9.45], "O52": [8.77, 10.65, 0.3], "O53": [3.41, 1.8, 8.74], "O54": [6.19, 1.81, 3.61], "O55": [4.81, 6.1, 9.04], "O56": [1.64, 10.48, 1.33], "O57": [2.61, 7.63, 10.27], "O58": [3.59, 5.32, 0.14], "O59": [3.02, 0.16, 11.17], "O60": [1.59, 7.94, 3.24], "O61": [7.55, 11.6, 4.53], "O62": [8.55, 2.24, 5.02], "O63": [9.66, 8.86, 9.7], "O64": [9.25, 0.77, 2.26], "O65": [7.17, 1.32, 0.73], "O66": [2.77, 7.43, 7.61], "O67": [7.71, 7.5, 0.85], "O68": [11.44, 9.77, 2.12], "Te69": [6.1, 5.13, 6.54], "Te70": [9.26, 6.58, 1.53], "Te71": [10.16, 0.87, 3.9], "Te72": [7.91, 9.32, 10.11], "Te73": [1.35, 8.66, 7.29], "Te74": [10.76, 8.46, 4.71], "Te75": [4.12, 7.83, 9.1], "Te76": [2.84, 1.34, 1.45], "Te77": [12.37, 4.76, 7.45], "Te78": [7.64, 11.56, 1.57], "Te79": [4.21, 9.98, 5.25], "Te80": [1.49, 0.18, 9.62], "Te81": [2.44, 6.72, 0.54], "Te82": [5.63, 7.49, 3.6], "Te83": [6.3, 6.21, 10.78], "Te84": [2.8, 2.44, 5.76], "Te85": [0.64, 3.61, 3.24], "Te86": [5.13, 3.34, 3.06], "Te87": [1.01, 10.26, 3.34], "Te88": [6.88, 1.57, 5.43], "Te89": [11.19, 6.9, 9.94], "Te90": [11.53, 1.53, 6.77], "Te91": [3.37, 3.54, 10.01], "Te92": [4.47, 0.24, 8.17], "Te93": [7.79, 9.93, 5.64], "Te94": [7.96, 3.34, 9.02], "Te95": [9.04, 7.0, 7.18], "Te96": [11.92, 10.37, 0.14], "Te97": [2.41, 6.52, 4.06], "Te98": [9.42, 11.98, 8.54], "Te99": [8.15, 3.11, 1.05], "Te100": [4.36, 10.14, 0.96], "Te101": [11.28, 2.83, 10.88], "Si102": [9.76, 4.54, 4.77]}}, "gap_in_hse06_ev": 4.0, "gap_in_r2scan_ev": 3.18, "levels": [{"charges": "+1/0", "above_valence_edge_in_hse06_ev": 0.69, "below_conduction_edge_in_hse06_ev": 3.31, "above_valence_edge_in_r2scan_ev": 0.34, "notes_on_hse06": ["Here a carrier lies mainly on the film's atoms beyond the defect's first neighbours at charge +1, in a trap that the film has anyway or that the defect made."]}, {"charges": "0/−1", "above_valence_edge_in_hse06_ev": 3.11, "below_conduction_edge_in_hse06_ev": 0.89, "above_valence_edge_in_r2scan_ev": 2.52, "notes_on_hse06": ["Here a carrier lies mainly on the film's atoms beyond the defect's first neighbours at charge −1, in a trap that the film has anyway or that the defect made."]}, {"charges": "−1/−2", "above_valence_edge_in_hse06_ev": 2.19, "below_conduction_edge_in_hse06_ev": 1.81, "above_valence_edge_in_r2scan_ev": 1.83, "notes_on_hse06": ["Here a carrier lies mainly on the film's atoms beyond the defect's first neighbours at charge −1 and −2, in a trap that the film has anyway or that the defect made."]}, {"charges": "0/−2", "above_valence_edge_in_hse06_ev": 2.65, "below_conduction_edge_in_hse06_ev": 1.35, "above_valence_edge_in_r2scan_ev": 2.17, "notes_on_hse06": ["Here a carrier lies mainly on the film's atoms beyond the defect's first neighbours at charge −2, in a trap that the film has anyway or that the defect made."]}], "states_in_hse06": [{"charge": "+1", "unpaired_electrons": 1, "carriers": "some trapped elsewhere in the film", "lowest_of_the_charges_tried_at_fermi_levels": "below 0.69 eV", "formation_energy_in_r2scan_ev": -5.37, "correction_included_in_hse06_ev": -0.08, "bonds_of_the_added_Si": "O at 1.74, O at 1.75, O at 1.78, O at 1.79, O at 1.82, O at 1.88 Å", "atoms_with_most_spin": [{"atom": "Te93", "spin": 0.26, "from_the_added_atom_angstrom": 5.8, "bonds": "O at 1.89, O at 1.91, O at 2.04, O at 2.11, O at 2.14 Å"}, {"atom": "O15", "spin": 0.18, "from_the_added_atom_angstrom": 5.3, "bonds": "Te at 1.92, Te at 2.11 Å"}, {"atom": "O35", "spin": 0.15, "from_the_added_atom_angstrom": 6.6, "bonds": "Te at 1.91, Te at 2.12 Å"}, {"atom": "O21", "spin": 0.13, "from_the_added_atom_angstrom": 4.3, "bonds": "Te at 2.07, Te at 2.14, Te at 2.25 Å"}], "other_minima": [{"uncorrected_energy_over_this_in_hse06_ev": 0.14, "unpaired_electrons": 1}], "unpaired_electrons_tried_in_either_method": [1], "starts": {"HSE06": 3, "r²SCAN": 23}, "largest_force_ev_per_angstrom": 0.016, "relaxed_positions_of_atoms_that_moved_over_0.15_angstrom": {"O1": [2.2, 3.98, 9.19], "O2": [6.47, 3.83, 1.77], "O3": [2.26, 2.45, 11.58], "O4": [10.92, 4.31, 9.03], "O5": [1.47, 1.33, 5.45], "O6": [5.41, 5.98, 4.9], "O7": [7.69, 10.56, 8.63], "O8": [3.7, 2.13, 4.25], "O9": [1.2, 11.82, 7.51], "O10": [4.05, 11.3, 2.24], "O11": [9.16, 4.38, 3.31], "O12": [6.78, 3.22, 10.6], "O13": [4.24, 6.89, 2.79], "O14": [11.62, 0.47, 3.36], "O16": [11.31, 5.53, 3.97], "O17": [0.7, 2.81, 7.41], "O18": [10.71, 1.59, 8.49], "O19": [-0.34, 0.76, 0.14], "O20": [1.9, 4.12, 5.16], "O21": [9.95, 8.58, 6.35], "O22": [5.28, 7.55, -0.61], "O23": [9.15, 9.88, 4.35], "O24": [7.57, 1.61, 8.39], "O25": [0.81, 7.66, 5.53], "O26": [11.15, 3.22, 4.47], "O27": [9.3, 2.61, 10.52], "O28": [5.83, 3.67, 8.18], "O29": [0.23, 8.42, -0.29], "O30": [11.85, 10.17, 5.05], "O31": [11.36, 6.84, 8.42], "O32": [7.21, 5.45, 6.93], "O33": [4.6, 1.99, 1.75], "O34": [3.22, 10.79, 8.73], "O35": [6.78, 10.72, 5.22], "O37": [1.7, 5.72, 2.9], "O38": [11.27, 4.46, 1.55], "O39": [2.66, 9.97, 5.58], "O40": [5.98, 10.61, 0.18], "O41": [0.91, 10.39, 9.82], "O42": [5.02, 10.02, 7.14], "O43": [4.84, 8.52, 4.95], "O44": [8.65, 4.98, 0.76], "O45": [7.46, 8.05, 6.02], "O46": [5.68, 9.13, 2.4], "O47": [9.08, 6.08, 5.01], "O48": [10.64, 4.94, 6.46], "O49": [6.11, 3.47, 5.36], "O50": [4.25, 0.57, 6.65], "O51": [7.17, 5.66, 9.68], "O52": [8.57, 10.36, -0.02], "O53": [3.39, 1.44, 9.04], "O54": [6.64, 1.9, 3.55], "O55": [5.03, 6.49, 7.98], "O56": [1.15, 10.57, 1.28], "O57": [2.59, 6.95, 9.58], "O58": [3.49, 5.21, 0.26], "O59": [2.91, -0.1, 11.34], "O60": [2.07, 8.45, 2.99], "O61": [9.23, 12.96, 4.07], "O62": [8.82, 3.47, 5.61], "O63": [9.39, 8.45, 9.47], "O64": [9.35, 0.15, 1.78], "O65": [7.16, 1.12, 0.45], "O66": [2.85, 7.79, 7.17], "O67": [7.88, 7.78, 0.26], "O68": [11.36, 9.52, 2.67], "Te69": [5.4, 4.97, 6.58], "Te70": [9.9, 5.6, 2.08], "Te71": [10.18, 1.51, 2.82], "Te72": [7.67, 8.94, 9.98], "Te73": [1.44, 9.05, 6.69], "Te74": [10.78, 8.68, 4.46], "Te75": [4.04, 7.86, 8.68], "Te76": [2.9, 1.14, 1.61], "Te77": [12.07, 4.97, 7.7], "Te78": [7.63, 11.4, 1.3], "Te79": [4.67, 10.48, 5.33], "Te80": [1.74, 0.27, 9.6], "Te81": [2.42, 6.75, 0.12], "Te82": [5.8, 7.48, 3.73], "Te83": [6.41, 6.2, 11.31], "Te84": [2.83, 2.56, 5.86], "Te85": [0.68, 4.01, 3.56], "Te86": [5.24, 3.18, 3.17], "Te88": [7.58, 2.1, 5.31], "Te89": [10.86, 7.01, 10.21], "Te90": [11.82, 1.45, 6.53], "Te91": [3.42, 3.38, 10.37], "Te92": [4.61, 0.0, 8.41], "Te93": [8.3, 9.91, 6.03], "Te94": [7.54, 3.78, 8.94], "Te95": [8.71, 6.74, 6.7], "Te96": [11.72, 10.79, -0.3], "Te97": [2.61, 6.98, 3.97], "Te98": [8.95, 12.03, 8.62], "Te99": [7.99, 3.03, 0.88], "Te100": [4.53, 9.85, 1.11], "Te101": [11.12, 2.54, 10.12], "Si102": [10.01, 4.52, 4.88]}}, {"charge": "0", "unpaired_electrons": 0, "lowest_of_the_charges_tried_at_fermi_levels": "above 0.69 eV and below 2.65 eV", "formation_energy_in_r2scan_ev": -5.03, "bonds_of_the_added_Si": "O at 1.75, O at 1.76, O at 1.77, O at 1.79, O at 1.80, O at 1.87 Å", "unpaired_electrons_tried_in_either_method": [0], "starts": {"HSE06": 1, "r²SCAN": 21}, "largest_force_ev_per_angstrom": 0.023, "relaxed_positions_of_atoms_that_moved_over_0.15_angstrom": {"O1": [2.19, 4.04, 9.26], "O3": [2.29, 2.5, 11.63], "O4": [10.96, 4.39, 9.11], "O5": [1.46, 1.34, 5.54], "O6": [5.44, 5.97, 4.9], "O8": [3.68, 2.14, 4.28], "O9": [1.2, 11.85, 7.57], "O10": [4.07, 11.31, 2.25], "O11": [9.17, 4.33, 3.35], "O12": [6.79, 3.28, 10.67], "O13": [4.18, 6.83, 2.8], "O14": [11.6, 0.46, 3.44], "O15": [9.55, 11.91, 6.92], "O16": [11.3, 5.48, 4.03], "O17": [0.72, 2.87, 7.47], "O18": [10.86, 1.7, 8.67], "O19": [-0.24, 0.85, 0.26], "O20": [1.89, 4.11, 5.19], "O21": [10.0, 8.38, 6.2], "O22": [5.27, 7.64, -0.6], "O23": [9.05, 9.62, 4.15], "O24": [7.6, 1.74, 8.49], "O25": [0.84, 7.53, 5.53], "O26": [11.13, 3.19, 4.56], "O27": [9.35, 2.69, 10.62], "O28": [5.85, 3.7, 8.24], "O29": [0.25, 8.5, -0.27], "O30": [11.77, 10.03, 4.99], "O31": [11.38, 6.92, 8.45], "O32": [7.21, 5.5, 6.96], "O33": [4.61, 2.02, 1.8], "O34": [3.26, 10.86, 8.74], "O35": [6.62, 10.5, 4.87], "O36": [0.59, 5.78, 11.07], "O37": [1.65, 5.68, 2.96], "O38": [11.25, 4.45, 1.59], "O39": [2.57, 9.9, 5.64], "O40": [5.99, 10.65, 0.18], "O41": [0.96, 10.46, 9.87], "O43": [4.72, 8.48, 4.91], "O44": [8.63, 5.03, 0.83], "O45": [7.45, 8.06, 6.01], "O46": [5.59, 9.08, 2.33], "O47": [9.05, 6.02, 5.02], "O48": [10.62, 4.94, 6.52], "O49": [6.11, 3.45, 5.44], "O50": [4.21, 0.66, 6.61], "O51": [7.17, 5.73, 9.72], "O52": [8.59, 10.44, -0.02], "O53": [3.43, 1.52, 9.03], "O54": [6.65, 1.92, 3.61], "O55": [4.98, 6.49, 8.05], "O56": [1.2, 10.61, 1.33], "O57": [2.57, 7.04, 9.68], "O58": [3.48, 5.27, 0.31], "O59": [2.96, -0.04, 11.36], "O60": [2.01, 8.39, 3.07], "O61": [9.2, 12.9, 4.13], "O62": [8.82, 3.43, 5.68], "O63": [9.45, 8.57, 9.45], "O64": [9.35, 0.19, 1.81], "O65": [7.14, 1.18, 0.52], "O66": [2.81, 7.76, 7.25], "O67": [7.91, 7.89, 0.23], "O68": [11.32, 9.53, 2.58], "Te69": [5.43, 4.98, 6.63], "Te70": [9.9, 5.58, 2.16], "Te71": [10.17, 1.51, 2.91], "Te72": [7.71, 9.09, 9.91], "Te73": [1.36, 8.93, 6.71], "Te74": [10.72, 8.55, 4.34], "Te75": [4.04, 7.88, 8.75], "Te76": [2.92, 1.16, 1.64], "Te77": [12.09, 5.0, 7.74], "Te78": [7.64, 11.43, 1.32], "Te79": [4.58, 10.42, 5.26], "Te80": [1.77, 0.34, 9.62], "Te81": [2.39, 6.81, 0.21], "Te82": [5.74, 7.45, 3.7], "Te83": [6.44, 6.32, 11.33], "Te84": [2.86, 2.54, 5.92], "Te85": [0.68, 3.97, 3.64], "Te86": [5.25, 3.19, 3.23], "Te88": [7.57, 2.07, 5.37], "Te89": [10.85, 7.12, 10.22], "Te90": [11.78, 1.5, 6.65], "Te91": [3.42, 3.46, 10.42], "Te92": [4.62, 0.09, 8.35], "Te93": [8.15, 9.88, 5.81], "Te94": [7.56, 3.78, 8.99], "Te95": [8.78, 6.79, 6.7], "Te96": [11.77, 10.88, -0.25], "Te97": [2.56, 6.92, 4.05], "Te98": [9.06, 12.15, 8.66], "Te99": [7.98, 3.08, 0.95], "Te100": [4.51, 9.9, 1.05], "Te101": [11.18, 2.67, 10.29], "Si102": [9.99, 4.49, 4.94]}}, {"charge": "−1", "unpaired_electrons": 1, "carriers": "some trapped elsewhere in the film", "formation_energy_in_r2scan_ev": -2.51, "correction_included_in_hse06_ev": 0.23, "bonds_of_the_added_Si": "O at 1.76, O at 1.76, O at 1.77, O at 1.79, O at 1.81, O at 1.87 Å", "atoms_with_most_spin": [{"atom": "Te82", "spin": 0.53, "from_the_added_atom_angstrom": 5.2, "bonds": "O at 1.96, O at 1.97, O at 2.14, O at 2.20 Å"}, {"atom": "O43", "spin": 0.12, "from_the_added_atom_angstrom": 6.7, "bonds": "Te at 1.88, Te at 2.20 Å"}], "other_minima": [{"uncorrected_energy_over_this_in_hse06_ev": 0.22, "unpaired_electrons": 1}], "unpaired_electrons_tried_in_either_method": [1], "starts": {"HSE06": 4, "r²SCAN": 27}, "largest_force_ev_per_angstrom": 0.024, "relaxed_positions_of_atoms_that_moved_over_0.15_angstrom": {"O1": [2.14, 3.99, 9.34], "O2": [6.45, 3.82, 1.81], "O3": [2.32, 2.46, 11.69], "O4": [10.97, 4.39, 9.12], "O5": [1.47, 1.33, 5.57], "O6": [5.58, 5.85, 4.77], "O7": [7.75, 10.64, 8.66], "O8": [3.7, 2.09, 4.28], "O9": [1.18, 11.85, 7.6], "O10": [4.1, 11.23, 2.23], "O11": [9.17, 4.33, 3.36], "O12": [6.78, 3.27, 10.65], "O13": [4.19, 6.81, 2.78], "O14": [11.61, 0.45, 3.42], "O15": [9.56, 11.91, 6.95], "O16": [11.31, 5.48, 4.01], "O17": [0.73, 2.86, 7.49], "O18": [10.86, 1.7, 8.69], "O19": [-0.26, 0.85, 0.29], "O20": [1.91, 4.09, 5.2], "O21": [10.01, 8.34, 6.23], "O22": [5.27, 7.65, -0.56], "O23": [9.01, 9.48, 4.14], "O24": [7.56, 1.73, 8.46], "O25": [0.75, 7.53, 5.59], "O26": [11.14, 3.18, 4.56], "O27": [9.34, 2.7, 10.62], "O28": [5.8, 3.74, 8.23], "O29": [0.23, 8.5, -0.25], "O30": [11.71, 10.03, 4.99], "O31": [11.41, 6.91, 8.47], "O32": [7.22, 5.47, 6.97], "O33": [4.66, 1.94, 1.83], "O34": [3.23, 10.86, 8.74], "O35": [6.56, 10.36, 4.85], "O36": [0.59, 5.77, 11.12], "O37": [1.72, 5.66, 2.96], "O38": [11.23, 4.43, 1.54], "O39": [2.47, 9.9, 5.68], "O40": [6.0, 10.64, 0.12], "O41": [0.94, 10.46, 9.9], "O42": [4.99, 10.08, 7.04], "O43": [4.56, 8.38, 4.85], "O44": [8.6, 5.03, 0.83], "O45": [7.46, 8.04, 6.17], "O46": [5.66, 9.03, 2.25], "O47": [9.08, 6.02, 5.05], "O48": [10.66, 4.93, 6.52], "O49": [6.11, 3.38, 5.5], "O50": [4.13, 0.72, 6.61], "O51": [7.17, 5.73, 9.71], "O52": [8.6, 10.4, -0.01], "O53": [3.42, 1.51, 9.08], "O54": [6.71, 1.91, 3.62], "O55": [4.95, 6.52, 8.03], "O56": [1.19, 10.59, 1.35], "O57": [2.57, 6.97, 9.71], "O58": [3.48, 5.23, 0.35], "O59": [2.96, -0.08, 11.37], "O60": [2.03, 8.39, 3.08], "O61": [9.24, 12.88, 4.16], "O62": [8.83, 3.43, 5.68], "O63": [9.44, 8.54, 9.45], "O64": [9.33, 0.19, 1.83], "O65": [7.17, 1.15, 0.46], "O66": [2.73, 7.77, 7.29], "O67": [7.91, 7.85, 0.23], "O68": [11.33, 9.48, 2.59], "Te69": [5.46, 4.99, 6.55], "Te70": [9.91, 5.57, 2.14], "Te71": [10.18, 1.51, 2.92], "Te72": [7.71, 9.05, 9.91], "Te73": [1.27, 8.93, 6.76], "Te74": [10.75, 8.48, 4.37], "Te75": [3.99, 7.88, 8.75], "Te76": [2.95, 1.09, 1.68], "Te77": [12.12, 4.98, 7.76], "Te78": [7.64, 11.42, 1.29], "Te79": [4.5, 10.22, 5.21], "Te80": [1.76, 0.33, 9.65], "Te81": [2.41, 6.77, 0.25], "Te82": [5.94, 7.32, 3.51], "Te83": [6.42, 6.29, 11.36], "Te84": [2.91, 2.48, 5.94], "Te85": [0.74, 3.99, 3.65], "Te86": [5.28, 3.15, 3.23], "Te88": [7.61, 2.04, 5.4], "Te89": [10.86, 7.11, 10.24], "Te90": [11.78, 1.5, 6.67], "Te91": [3.43, 3.42, 10.45], "Te92": [4.59, 0.08, 8.31], "Te93": [8.11, 9.84, 5.78], "Te94": [7.51, 3.84, 8.96], "Te95": [8.82, 6.77, 6.75], "Te96": [11.75, 10.88, -0.22], "Te97": [2.69, 6.94, 4.04], "Te98": [9.02, 12.16, 8.67], "Te99": [8.0, 3.07, 0.91], "Te100": [4.55, 9.83, 1.0], "Te101": [11.18, 2.67, 10.3], "Si102": [10.02, 4.48, 4.93]}}, {"charge": "−2", "unpaired_electrons": 0, "carriers": "some trapped elsewhere in the film", "lowest_of_the_charges_tried_at_fermi_levels": "above 2.65 eV", "formation_energy_in_r2scan_ev": -0.69, "correction_included_in_hse06_ev": 0.61, "bonds_of_the_added_Si": "O at 1.60, O at 1.62, O at 1.66, O at 1.68 Å", "trapped_pairs": [{"what": "a pair of electrons", "mainly_on": [{"atom": "Te70", "share": 0.56, "from_the_added_atom_angstrom": 3.3, "bonds": "O at 1.95, O at 2.08, O at 2.33 Å"}]}], "other_minima": [{"uncorrected_energy_over_this_in_hse06_ev": 0.18, "unpaired_electrons": 0}], "unpaired_electrons_tried_in_either_method": [0, 2], "starts": {"HSE06": 2, "r²SCAN": 44}, "largest_force_ev_per_angstrom": 0.018, "relaxed_positions_of_atoms_that_moved_over_0.15_angstrom": {"O1": [2.21, 4.23, 8.9], "O2": [6.54, 3.76, 2.12], "O3": [2.2, 2.58, 11.29], "O5": [1.32, 1.09, 5.5], "O6": [5.16, 6.1, 5.27], "O8": [3.5, 1.95, 4.07], "O10": [4.06, 11.39, 2.14], "O11": [8.98, 4.97, 4.1], "O12": [6.93, 3.27, 10.89], "O13": [4.04, 6.54, 2.96], "O14": [11.72, 0.49, 3.07], "O15": [9.76, 11.8, 7.17], "O16": [11.52, 5.06, 3.68], "O17": [0.62, 2.64, 7.68], "O18": [10.43, 1.95, 8.65], "O20": [1.74, 3.86, 4.97], "O21": [9.97, 8.46, 6.33], "O22": [5.63, 7.73, -0.71], "O23": [9.01, 9.45, 4.05], "O24": [7.66, 1.57, 8.77], "O27": [9.43, 2.68, 10.93], "O28": [6.02, 3.51, 8.32], "O32": [7.18, 5.38, 6.97], "O33": [4.51, 2.16, 1.61], "O35": [6.19, 9.55, 4.56], "O37": [1.85, 5.3, 2.59], "O38": [11.58, 3.98, 1.26], "O39": [2.3, 9.88, 5.98], "O40": [6.09, 10.69, 0.3], "O42": [4.94, 10.01, 6.97], "O43": [4.0, 8.31, 4.79], "O44": [8.68, 5.03, 1.15], "O45": [7.68, 8.05, 8.11], "O46": [5.15, 8.85, 2.21], "O47": [7.64, 7.61, 5.44], "O48": [10.68, 4.3, 6.1], "O49": [6.03, 3.48, 5.32], "O50": [4.09, 0.55, 6.51], "O51": [7.4, 5.61, 9.77], "O53": [3.41, 1.63, 8.85], "O54": [6.15, 1.59, 3.71], "O55": [4.77, 6.1, 8.35], "O57": [2.79, 7.51, 10.08], "O61": [7.82, 11.63, 4.68], "O63": [9.86, 8.87, 9.75], "O64": [9.13, 0.74, 2.43], "O66": [2.76, 7.64, 7.49], "O67": [7.98, 7.52, 0.68], "Te69": [5.39, 4.82, 6.71], "Te70": [8.61, 6.35, 2.59], "Te71": [10.04, 0.92, 4.02], "Te72": [8.03, 9.15, 9.93], "Te75": [4.27, 7.77, 8.88], "Te76": [2.89, 1.17, 1.51], "Te78": [7.64, 11.43, 1.46], "Te79": [4.06, 10.23, 5.32], "Te81": [2.54, 6.72, 0.38], "Te82": [5.52, 7.5, 3.89], "Te83": [6.49, 6.13, 11.33], "Te84": [2.64, 2.31, 5.73], "Te85": [0.88, 3.71, 3.08], "Te86": [5.1, 3.14, 3.22], "Te87": [0.9, 10.37, 3.3], "Te90": [11.2, 1.38, 7.01], "Te92": [4.45, 0.09, 8.29], "Te93": [7.81, 9.83, 5.48], "Te94": [7.68, 3.62, 9.16], "Te95": [8.49, 6.87, 6.93], "Te98": [9.26, 12.17, 8.95], "Te99": [8.16, 3.06, 1.21], "Te100": [4.47, 9.97, 0.92], "Si102": [10.34, 4.24, 4.52]}}]}